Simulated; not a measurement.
{"formula": "SrCa3Mn3TiO12", "space_group": "Amm2", "property": "refractive index and optical absorption", "method": {"name": "r²SCAN+U by independent particles, moved to HSE06's gap, without excitons, local fields, phonons or spin–orbit coupling", "program": "dft", "known_error": "We have no test on magnets, and in our tests on 54 other crystals with direct gaps over 1.2 eV, it missed the refractive index measured below the gap by 3% on average."}, "notes": ["The onsets share the error of HSE06's gap. In our tests on 44 magnetic insulators of 3d metals, HSE06 missed the measured gap, mostly an edge of absorption, by 0.7 eV on average, and was usually too wide.", "The remaining notes are on the crystal's structure and ground state.", "In our tests on oxides, the gap in r²SCAN with a U missed measured ones by 0.5 eV on average, and was about as often too wide as too narrow.", "r²SCAN+U can choose the wrong magnetic order, or give one to a crystal that really has none."], "caution": "Some of these results are doubtful; see the notes after them.", "structure": {"cell": {"a": 3.781, "b": 10.675, "c": 10.683}, "sites": [["Sr", "2a", 0, 0, 0.0005], ["Ca", "2a", 0, 0, 0.4938], ["Ca", "4d", 0, 0.2461, 0.2489], ["Mn", "2b", 0.5, 0, 0.2501], ["Mn", "4e", 0.5, 0.2485, 0.4983], ["Ti", "2b", 0.5, 0, 0.7458], ["O", "2a", 0, 0, 0.2528], ["O", "2a", 0, 0, 0.7471], ["O", "4d", 0, 0.2462, 0.4987], ["O", "4e", 0.5, 0.1236, 0.3744], ["O", "4e", 0.5, 0.1265, 0.6204], ["O", "4e", 0.5, 0.1278, 0.1275], ["O", "4e", 0.5, 0.1298, 0.8741]], "relaxed_in": "r²SCAN+U (U = 1.7 eV on Mn and 1.4 eV on Ti)", "starting_structure": "a calculated one from the Materials Project"}, "values": {"refractive_index_at_long_wavelengths": 2.45, "electronic_permittivity": 6.01, "refractive_index_at_589_nm": 2.69, "refractive_index_at_589_nm_by_polarisation": {"along a": 2.72, "along b": 2.67, "along c": 2.67}, "birefringence_at_long_wavelengths": 0.022, "birefringence_at_589_nm": 0.055, "abbe_number": null, "onset_of_direct_absorption_at_1_per_μm_eV": 2.5, "onset_above_band_gap_eV": 0.58, "onset_of_direct_absorption_at_10_per_μm_eV": 2.89, "direct_absorption_at_589_nm_per_μm": 0.0056, "efficiency_of_an_ideal_solar_cell_0.5_μm_thick_by_direct_absorption_percent": 9.5}, "ground_state": {"method": "r²SCAN+U", "program": "dft", "energy_above_hull_meV_per_atom": 55, "magnetic_order": "antiferromagnetic"}, "notes_on_the_results": {"notes": ["Every transition is moved up by 1.07 eV, which makes the least direct gap 1.91 eV, as in HSE06. That is also its band gap. The calculated cell, of 40 atoms, is nearly 8 copies of a smaller one, whose bands it folds together, so the least direct gap here may be an indirect gap of that smaller cell.", "The transition across r²SCAN+U's least direct gap is forbidden or nearly so: its Kane energy 2|p|²/m is under 0.01 eV. The first transition at that point whose mean Kane energy is 1 eV or more lies 1.03 eV higher.", "Direct absorption that is under 1 per μm, but can still matter in a thick piece, begins at the least direct gap of 1.91 eV.", "The polarisations' onsets lie close together: their spread, from where one reaches 1 per μm to where all do, is 0.07 eV.", "Up to 9 eV, the mean ε₂, smoothed by 0.1 eV, has peaks of 5.5 at 3.4 eV and 8.4 at 5.2 eV.", "Light of 589 nm lies above the direct gap, so the index there is the real part of a complex one, which we haven't tested and which can change fast with the wavelength. The mean index rises by 0.3774 from 656 to 486 nm, for an Abbe number of 4.5, which doesn't count, since the crystal absorbs at or near those wavelengths.", "Sunlight (AM1.5G) offers 16.6 mA/cm² above the band gap of 1.91 eV, of which a film 500 nm thick on a mirror, with no reflection at its front, absorbs 6.5. With only the radiative loss of a perfect absorber with that gap, a film's efficiency would be 9.5%. That is as uncertain as the absorption near the edge.", "The shift exceeds the gap that it corrects, so the strength of the absorption near the edge is uncertain. Where that absorption is strong, the index is uncertain too, even at long wavelengths. In a magnet one shift for all transitions is crude, and those within an ion's own shell, which colour many such crystals, are missing."]}, "run_times": {"this_property": ["HSE06 single point with band energies (40 atoms, 3×3×3 k-mesh, bands at 4 k-points, spin-polarised): 82 s on 32 vCPUs (AMD EPYC).", "r²SCAN+U single point with independent-particle optics (40 atoms, 96 k-points, 48-point k-mesh for the optics, 351 bands, k·p interpolation between the k-points, spin-polarised): 4.2 min on 16 vCPUs (AMD EPYC).", "r²SCAN+U single point with independent-particle optics (40 atoms, 96 k-points, 1 k-point for the optics, 129 empty bands, spin-polarised): 84 s on 16 vCPUs (AMD EPYC).", "Together these used 2.2 vCPU-hours."]}}